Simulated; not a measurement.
{"formula": "Zn2Mn3O8", "space_group": "C2/m", "property": "magnetic ground state among collinear orders", "method": {"name": "r²SCAN+U (U = 1.7 eV on Mn)", "program": "dft", "known_error": "On oxides and halides with a U in our tests, it told rightly whether a magnet has a net moment or is an antiferromagnet in 158 of 184, missed measured ordered moments by 0.3 μB on average, and gave an order to 10 of 11 that really have none. Its competing phases and elements may have used one too. Put on one zero, their energies agreed within 0.13 meV per atom in nine of ten, but about one magnetic run in fifty ended in another state."}, "notes": ["The moments are spins alone, and a site's is that within a sphere whose radius is about 0.4 of its atom's shortest bond.", "A label such as Mn1 counts that element's sites, in the structure's order.", "In our tests on oxides, the gap in r²SCAN with a U missed measured ones by 0.5 eV on average, and was about as often too wide as too narrow."], "caution": "Some of these results are doubtful; see the notes after them.", "values": {"magnetic_order": "ferromagnetic", "kind_of_order_is_decided_in_this_method": false, "net_moment_μB_per_formula_unit": 9.0, "magnetisation_T": 0.79, "site_moments_μB": {"Mn1": 2.64, "Mn2": 2.6}, "list_of_orders": [{"order": "spins opposed in none of the Mn2–Mn2 pairs at 2.79 Å, none of the Mn1–Mn2 pairs at 2.86 Å, none of the Mn2–Mn2 pairs at 2.90 Å and all at 4.86 Å", "energy_meV_per_magnetic_atom": -0.1}, {"order": "parallel spins", "energy_meV_per_magnetic_atom": 0}, {"order": "spins opposed in all of the Mn2–Mn2 pairs at 2.79 Å, none of the Mn1–Mn2 pairs at 2.86 Å, none of the Mn2–Mn2 pairs at 2.90 Å and half at 4.86 Å", "energy_meV_per_magnetic_atom": 0.5}]}, "structure": {"cell": {"a": 9.71, "b": 5.685, "c": 4.921, "beta": 101.6}, "sites": [["Zn", "4i", 0.2929, 0, 0.9021], ["Mn", "2a", 0, 0, 0], ["Mn", "4h", 0, 0.2551, 0.5], ["O", "4i", 0.1007, 0, 0.3684], ["O", "4i", 0.3943, 0, 0.6003], ["O", "8j", 0.115, 0.227, 0.865]], "relaxed_in": "r²SCAN+U (U = 1.7 eV on Mn)", "starting_structure": "a calculated one from the Open Quantum Materials Database"}, "ground_state": {"method": "r²SCAN+U", "program": "dft", "energy_above_hull_meV_per_atom": 10}, "notes_on_the_results": {"notes": ["By their coarse meshes of k-points, the list's energies can be several meV off.", "The crystal lies 10 meV per atom above another structure of this formula, one built by analogy with a form of Co₂Mn₃O₈, in space group Pmn2_1.", "The magnetic order is undecided, since the lowest states are too close to rank with confidence. One of them has opposed spins and no net moment, and the values are for another.", "This is the lowest state found from 16 collinear starts. The list's distances and energies, per Mn, are from rougher runs with fewer k-points, on the structure relaxed from parallel spins. The differences below zero are too small for those runs to tell, and weren't followed up. The gap depends on the order: in r²SCAN+U and on the same k-points, another state, with opposed spins and no net moment, has a gap that is 0.11 eV wider. In the rougher runs, an opposed order at −0.1 meV per Mn has a gap in r²SCAN+U that is 0.18 eV wider than parallel spins'. The list leaves out further states, from +6.7 up."]}}